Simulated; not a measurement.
{"formula": "Cd2P3Cl", "space_group": "C2/c", "property": "refractive index and optical absorption", "method": {"name": "r²SCAN by independent particles, moved to HSE06's gap, without excitons, local fields, phonons or spin–orbit coupling", "program": "dft", "known_error": "In our tests on 54 crystals with direct gaps over 1.2 eV, it missed the refractive index measured below the gap by 3% on average, while Abbe numbers were about a quarter too high, and absorption near the edge was often only half the measured."}, "notes": ["The onsets share the error of HSE06's gap. In our tests on 150 semiconductors to which it gave 1 to 4 eV, HSE06 missed the measured gap by 0.3 eV on average, and was up to about 1 eV too narrow in ionic ones.", "Coordinates of k are in the reciprocal axes of the conventional cell.", "The remaining notes are on the crystal's structure and ground state.", "The gap in r²SCAN is typically 20 to 30% too narrow, by our tests."], "structure": {"cell": {"a": 8.027, "b": 9.055, "c": 7.6, "beta": 100.57}, "sites": [["Cd", "8f", 0.2433, 0.1513, 0.2867], ["P", "4e", 0, 0.8038, 0.25], ["P", "8f", 0.1159, 0.0463, 0.9653], ["Cl", "4e", 0, 0.3634, 0.25]], "relaxed_in": "r²SCAN", "starting_structure": "a measured one from the Crystallography Open Database"}, "values": {"refractive_index_at_long_wavelengths": 2.73, "electronic_permittivity": 7.44, "refractive_index_at_589_nm": 3.02, "refractive_index_at_589_nm_by_polarisation": {"along a": 2.93, "along b": 2.94, "perpendicular to the ab plane": 3.19}, "birefringence_at_long_wavelengths": 0.167, "birefringence_at_589_nm": 0.266, "abbe_number": null, "onset_of_direct_absorption_at_1_per_μm_eV": 2.53, "onset_above_band_gap_eV": 0.63, "onset_of_direct_absorption_at_10_per_μm_eV": 2.99, "direct_absorption_at_589_nm_per_μm": 0, "efficiency_of_an_ideal_solar_cell_0.5_μm_thick_by_direct_absorption_percent": 9.1}, "ground_state": {"method": "r²SCAN", "program": "dft", "energy_above_hull_meV_per_atom": 2, "magnetic_order": "none"}, "notes_on_the_results": {"notes": ["Every transition is moved up by 0.44 eV, which makes the least direct gap 2.36 eV, as in HSE06. The band gap in HSE06 is 1.91 eV, and without phonons nothing is absorbed between the two.", "The transition across r²SCAN's least direct gap, at the zone-boundary point k = (0, 1, 0), is forbidden or nearly so: its Kane energy 2|p|²/m is under 0.01 eV. The first transition at that point whose mean Kane energy is 1 eV or more lies 0.25 eV higher.", "Some polarisation reaches 1 per μm at 2.46 eV, and at 2.60 eV all of them do, a spread of 0.14 eV. The first polarisation lies along b and the last at 22° from a, 90° apart.", "Up to 9 eV, the mean ε₂, smoothed, has peaks of 10 at 4.1 eV and 9.7 at 5.2 eV.", "The mean index rises by 0.3432 from 656 to 486 nm, for an Abbe number of 5.9, which doesn't count, since the crystal absorbs at or near those wavelengths.", "Sunlight (AM1.5G) offers 16.8 mA/cm² above the band gap of 1.91 eV, of which a film 500 nm thick on a mirror, with no reflection at its front, absorbs 6.3 by direct transitions. With only the radiative loss of a perfect absorber with that gap, a film's efficiency would be 9.1%. With so indirect a gap a real film also absorbs with a phonon's help, as silicon does, and could be far more efficient.", "The remaining notes are on the crystal's structure and ground state.", "The crystal's relaxation began in space group Cc with 12 atoms in the primitive cell, and ended within 0.03 Å of the higher symmetry of space group C2/c."]}, "run_times": {"this_property": ["HSE06 single point with band energies (12 atoms, 63 k-points, bands at 5 k-points): 53 s on 16 vCPUs (AMD EPYC).", "r²SCAN single point with independent-particle optics, 2 runs (12 atoms, 63 k-points): 30 s (1 k-point for the optics, 21 empty bands) and 9.1 min (51 empty bands) on 4 vCPUs (AMD EPYC).", "Together these used 52 vCPU-minutes."]}}